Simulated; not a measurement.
{"formula": "Na2PbNiF8", "space_group": "Cmmm", "property": "magnetic ground state among collinear orders", "method": {"name": "r²SCAN+U (U = 2.4 eV on Ni)", "program": "dft", "known_error": "On oxides and halides with a U in our tests, it told rightly whether a magnet has a net moment or is an antiferromagnet in 158 of 184, missed measured ordered moments by 0.3 μB on average, and gave an order to 10 of 11 that really have none. Its competing phases and elements may have used any of our builds. Put on one zero, their energies agreed within 0.13 meV per atom in nine of ten, but about one magnetic run in fifty ended in another state."}, "notes": ["The moments are spins alone, and a site's is that within a sphere whose radius is about 0.4 of its atom's shortest bond.", "The values with spin–orbit coupling rest on a further run, with no atom moved and the spins started along c. All the others leave it out.", "In our tests on five chlorides and bromides, the gap in r²SCAN with a U was up to 1.5 eV too narrow. We have tested no fluoride, whose gap may be several eV too narrow."], "caution": "Some of these results are doubtful; see the notes after them.", "structure": {"cell": {"a": 6.957, "b": 7.292, "c": 6.584}, "sites": [["Na", "4k", 0, 0, 0.2708], ["Pb", "2b", 0.5, 0, 0], ["Ni", "2c", 0.5, 0, 0.5], ["F", "4g", 0.2046, 0, 0], ["F", "4h", 0.2278, 0, 0.5], ["F", "8n", 0, 0.3177, 0.2468]], "relaxed_in": "r²SCAN+U (U = 2.4 eV on Ni)", "starting_structure": "a calculated one from the Alexandria database"}, "values": {"magnetic_order": "antiferromagnetic", "kind_of_order_is_decided_in_this_method": false, "net_moment_μB_per_formula_unit": 0.0, "site_moments_μB": {"Ni": [1.72, -1.72]}, "with_spin_orbit": {"sizes_of_spin_moments_μB": {"Ni": 1.71}}, "without_it_on_the_same_k_points": {"sizes_of_spin_moments_μB": {"Ni": 1.72}}, "list_of_orders": [{"order": "the ground state's order (spins opposed in half of the Ni–Ni pairs at 5.04 Å and all at 6.58 Å)", "energy_meV_per_magnetic_atom": -0.3}, {"order": "spins opposed in all of the Ni–Ni pairs at 5.04 Å and all at 6.58 Å", "energy_meV_per_magnetic_atom": -0.2}, {"order": "spins opposed in none of the Ni–Ni pairs at 5.04 Å and all at 6.58 Å", "energy_meV_per_magnetic_atom": -0.2}, {"order": "spins opposed in half of the Ni–Ni pairs at 5.04 Å and none at 6.58 Å", "energy_meV_per_magnetic_atom": -0.1}, {"order": "parallel spins", "energy_meV_per_magnetic_atom": 0}]}, "ground_state": {"method": "r²SCAN+U", "program": "dft", "energy_above_hull_meV_per_atom": 68}, "notes_on_the_results": {"notes": ["By their coarse meshes of k-points, the list's energies can be several meV off.", "The lowest orders that were compared lie within 1 meV per magnetic atom of each other, so in this method the crystal would order only below about 10 K, if at all, unless other pairs of spins couple more strongly.", "The crystal's relaxation began in space group P2/m with 12 atoms in the primitive cell, and ended within 0.03 Å of the higher symmetry of space group Cmmm.", "The magnetic order is undecided, since the lowest states are too close to rank with confidence. One of them has a net moment of 2.0 μB per formula unit, and the values are for another. Spins are opposed in half of the Ni–Ni pairs at 5.04 Å and in all at 6.58 Å. The spins form alternating (111) layers, 4.0 Å apart.", "This is the lowest state found from seven collinear starts. The list's distances and energies, per Ni, are from rougher runs with fewer k-points, on the structure relaxed from parallel spins. With the two compared states relaxed and with the full k-points, this state lies 0.3 meV per Ni below parallel spins. In the rougher runs, an opposed order at −0.3 meV per Ni has a gap in r²SCAN+U that is 0.06 eV wider than parallel spins'. The list leaves out further states, from 0.0 up."]}}